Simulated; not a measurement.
{"formula": "K3Sc3SnSe8", "space_group": "R-3m", "property": "orbital make-up of the electronic states", "method": {"name": "r²SCAN+rVV10, with Löwdin's projections of the states", "program": "our DFT code", "known_error": "In our tests on 61 crystals, our DFT code and VASP agreed within 0.05 eV on a centre and 1 point on a share nine times in ten, but another choice of orbitals often changes a share by 10 to 60% of itself, and typically moves a centre by 0.1 eV, or by 0.3 for an early metal's d and 0.7 for a metal's p."}, "notes": ["Our DFT code projects the states on free atoms' orbitals, made orthogonal by Löwdin's method, and our own script averages over energy, so counts and shares are approximate.", "A shell's centre is the mean energy of the middle 80% of its filled states, over all its element's atoms, and its marks are the means around their 10% and 90% points. Its count includes its share of the bonds, so a formally empty shell has one too.", "Energies are from the valence-band top, and states are counted down to −17 eV. A shell may have gaps between its marks, so its centre is a mean and needn't be a level. Weight in a distant band can pull a mark far out, and the centre too.", "The shares of the highest filled and the lowest empty state are means over any states that are degenerate with them. Those within 0.3 eV can differ, since a flatter band nearby can outweigh that state.", "The rest of the states lies in shells that aren't named, such as most elements' outer s, or in no orbital, as between the atoms. Most metals' empty p shells aren't projected on, so their neighbours' counts and shares take in part of that weight.", "The d shell of Sc is wide enough to take in part of the neighbours' states, so its weight in the filled states can be too high.", "These states are calculated without spin–orbit coupling, which would split Se 4p and Sn 5p, and could mix or swap the make-up of the band edges.", "The remaining notes are on the crystal's structure and ground state.", "The ground state's two gaps alone don't show whether spin–orbit coupling has inverted the bands.", "With spin–orbit coupling a gap in r²SCAN+rVV10 is usually too narrow, unless the bands are inverted, so it needn't be nearer the real one than the gap without."], "caution": "The crystal's structure or ground state is in some doubt; see the notes after the results.", "structure": {"cell": {"a": 7.857, "c": 22.98}, "sites": [["K", "9d", 0.5, 0, 0.5], ["Sc", "9e", 0.5, 0, 0], ["Sn", "3a", 0, 0, 0], ["Se", "6c", 0, 0, 0.2681], ["Se", "18h", 0.1662, 0.8338, 0.6008]], "relaxed_in": "r²SCAN+rVV10", "starting_structure": "a calculated one from the Alexandria database"}, "values": {"filled_shells": {"K 3p": {"electrons_per_atom": 6.0, "centre_eV": -13.51, "lower_mark_eV": -13.7, "upper_mark_eV": -13.2}, "Sc 3d": {"electrons_per_atom": 1.6, "centre_eV": null, "lower_mark_eV": null, "upper_mark_eV": -1.1}, "Sn 5s": {"electrons_per_atom": 1.2, "centre_eV": -7.4, "lower_mark_eV": -12.9, "upper_mark_eV": -6.4}, "Sn 5p": {"electrons_per_atom": 2.0, "centre_eV": null, "lower_mark_eV": null, "upper_mark_eV": -2.1}, "Se 4p": {"electrons_per_atom": 4.8, "centre_eV": -1.91, "lower_mark_eV": -3.5, "upper_mark_eV": -0.7}}, "shares_within_0.3_eV_of_the_valence_band_top_percent": {"Se 4p": 94, "Sc 3d": 3, "Sn 5p": 1, "the rest": 2}, "shares_within_0.3_eV_of_the_conduction_band_bottom_percent": {"Se 4p": 34, "Sc 3d": 30, "Sn 5s": 30, "Sn 5p": 1, "the rest": 5}, "shares_of_the_highest_filled_state_percent": {"Se 4p": 98, "the rest": 1}, "shares_of_the_lowest_empty_state_percent": {"Sn 5s": 32, "Se 4p": 30, "Sc 3d": 29, "the rest": 8}}, "ground_state": {"method": "r²SCAN+rVV10", "program": "our DFT code", "energy_above_hull_meV_per_atom": 10, "magnetic_order": "none"}, "notes_on_the_results": {"notes": ["Part of Sc 3d lies far down, among the s bands, which pull its lower mark down to −8.2 eV, and can pull its centre too, which comes out at −2.21 eV, so neither is given as a value.", "Part of Sn 5p lies far down, among the s bands, which pull its lower mark down to −12.3 eV, and can pull its centre too, which comes out at −5.16 eV, so neither is given as a value.", "The highest energy at which K 3p holds most of the states is −13.38 eV, and the next band begins 0.15 eV above that.", "The remaining notes are on the crystal's structure and ground state.", "In r²SCAN+rVV10, a gap as narrow as this crystal's is often half the real one, or less."]}, "run_times": {"this_property": ["Our DFT code, r²SCAN+rVV10 single point with density of states (15 atoms, 5×5×5 k-mesh, 9×9×9 k-mesh for the density of states): 49 s on 16 vCPUs (Intel Xeon)."]}}